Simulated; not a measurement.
{"formula": "Ni(C2H8N2)(C2O4)", "space_group": "C2/m", "property": "electronic permittivity and Born charges", "method": {"name": "HSE06 perturbation theory, with the ions held, on the structure from r²SCAN+rVV10, in its magnetic order and averaged over that order's domains", "program": "dft", "known_error": "In our tests of HSE06 on 15 magnetic insulators, beside four in which it gave no value or didn't finish, the electronic permittivity was typically 6% from the measured one, and no crystal's mean error was much over 10%, except in two compounds of Eu, whose values were 20 and 51% too high, but no tested crystal was molecular or hydrogen-bonded or was made of layers or chains."}, "notes": ["The indices and the reflectance, at normal incidence, hold well below the gap and above the vibrations, and the polarisability is by Clausius and Mossotti's relation. A single permittivity is a mean over directions, and the single index and the reflectance follow from the mean electronic permittivity. The principal indices are listed lowest first, and the birefringence is their spread.", "Tensors have x along a and y in the plane of a and b, and a Born tensor is that of the atom at its site's listed position, with a row for each direction of the field. An element's sites are numbered in the structure's order.", "The structure's stability wasn't tested in HSE06.", "The remaining notes are on the crystal's structure and ground state.", "Without a U, the gap in r²SCAN+rVV10 of a compound with moments on an open d shell can be several times too narrow.", "r²SCAN+rVV10 can choose the wrong magnetic order, or give one to a crystal that really has none."], "structure": {"cell": {"a": 7.516, "b": 8.234, "c": 5.368, "beta": 109.41}, "sites": [["N", "4i", 0.2968, 0, 0.1369], ["H", "8j", 0.1505, 0.3921, 0.1845], ["H", "8j", 0.1588, 0.4002, 0.746], ["Ni", "2a", 0, 0, 0], ["C", "4h", 0, 0.094, 0.5], ["C", "4i", 0.3931, 0, 0.9384], ["O", "8j", 0.0047, 0.1637, 0.2942]], "relaxed_in": "r²SCAN+rVV10", "starting_structure": "a measured one from the Crystallography Open Database"}, "values": {"electronic_permittivity": 2.67, "refractive_index": 1.63, "principal_refractive_indices": [1.566, 1.581, 1.748], "birefringence": 0.182, "reflectance_below_the_gap": 0.058, "electronic_polarisability_Å3_per_formula_unit": 13.4, "electronic_permittivity_tensor": [[2.6, 0, -0.21], [0, 2.45, 0], [-0.21, 0, 2.96]], "born_charges_e": [{"site": "N", "mean": -0.72, "tensor": [[-1.17, 0, 0.05], [0, -0.44, 0], [0.06, 0, -0.56]]}, {"site": "H1", "mean": 0.03, "tensor": [[0.06, 0.07, 0.01], [0.09, 0.05, 0.05], [0, 0.08, -0.01]]}, {"site": "H2", "mean": 0.28, "tensor": [[0.3, 0.01, 0.05], [0.04, 0.39, 0.02], [-0.01, 0.06, 0.16]]}, {"site": "Ni", "mean": 1.91, "tensor": [[2.05, 0, -0.25], [0, 1.21, 0], [-0.34, 0, 2.48]]}, {"site": "C1", "mean": 1.6, "tensor": [[0.78, 0, -0.78], [0, 1.01, 0], [-0.93, 0, 3.01]]}, {"site": "C2", "mean": 0.3, "tensor": [[0.35, 0, -0.34], [0, 0.19, 0], [-0.11, 0, 0.35]]}, {"site": "O", "mean": -1.38, "tensor": [[-0.85, -0.16, 0.54], [-0.04, -1.12, 0.07], [0.59, 0.59, -2.16]]}]}, "ground_state": {"method": "r²SCAN+rVV10", "program": "dft", "energy_above_hull_meV_per_atom": 88, "magnetic_order": "antiferromagnetic"}, "notes_on_the_results": {"notes": ["Light that passes straight through the layers has indices of 1.581 and 1.748, which differ by 0.167."]}, "run_times": {"this_property": ["HSE06 single point (38 atoms, 18 k-points, spin-polarised): 38 s on 16 vCPUs (AMD EPYC).", "HSE06 DFPT permittivity and Born charges with their ground state (38 atoms, 18 k-points, further k-points of its own for the field's response, spin-polarised): 3.3 min on 32 vCPUs (AMD EPYC).", "Together these used 1.9 vCPU-hours."]}}